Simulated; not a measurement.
{"formula": "Mn5Si3O12", "space_group": "Ia-3d", "property": "a calculation that gave no result", "of": "relaxed structure and ground state", "method": {"name": "optB88-vdW", "program": "VASP 6.6.1", "in_general": "The crystal is relaxed with density functional theory in VASP, a plane-wave PAW code, using optB88-vdW, a nonlocal van der Waals functional, with spin. DFT starts from a learned potential's guess (PET-MAD or PET-OMat) where that lies near the starting structure, and from the starting structure too where the guess goes far. A few collinear magnetic orders are tried wherever a moment survives, and the relaxation keeps the starting symmetry unless such an order lowers it. All this is at 0 K, for perfectly ordered crystals, without zero-point energy, spin–orbit coupling or a Hubbard U. VASP gives the energies, forces and stresses, and our own optimiser moves the atoms and the cell, with the stress corrected for the finite cutoff."}, "notes": ["Its times may leave out other runs that it had begun."], "structure": {"relaxed_in": null, "starting_structure": "a measured one from the Crystallography Open Database", "before_relaxation": {"space_group": "Ia-3d", "cell": {"a": 11.801}, "sites": [["Mn", "16a", 0, 0, 0], ["Mn", "24c", 0.125, 0, 0.25], ["Si", "24d", 0.375, 0, 0.25], ["O", "96h", 0.0362, 0.0516, 0.6569]]}}, "notes_on_the_results": {"notes": ["It was stopped before it finished."]}, "run_times": {"this_calculation": ["The learned potential PET-OMat, first guess at the structure, which DFT may not use (80 atoms): 8 s on 4 vCPUs (Intel Xeon).", "VASP, optB88-vdW single point, 27 runs (80 atoms, spin-polarised): from 9.7 min (3×3×3 k-mesh, light settings) to 2.2 h (4×4×4 k-mesh) on 32 vCPUs, summing to 15 h.", "The learned potential PET-OMat, finite-difference Hessian to precondition DFT's relaxation, 4 runs (80 atoms): 12 to 66 s each on 4 vCPUs, summing to 1.8 min.", "VASP, optB88-vdW relaxation, 3 runs (80 atoms, 3×3×3 k-mesh, spin-polarised): from 42 min (3 steps) to 6.9 h (16 steps) on 32 vCPUs (AMD EPYC), summing to 8.8 h.", "VASP, optB88-vdW relaxation, unfinished (80 atoms, 3×3×3 k-mesh, spin-polarised): 10 h on 32 vCPUs (AMD EPYC).", "VASP, optB88-vdW single point with band energies, unfinished (80 atoms, 4×4×4 k-mesh, spin-polarised): 10 h on 32 vCPUs (AMD EPYC).", "Together these used 1388 vCPU-hours."]}}